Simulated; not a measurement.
{"material": "Fm-3m HoAs(100) on Fm-3m Ag(100)", "family": "joints between two conductors", "design": {"substrate": "Ag", "film": "HoAs", "fit": 1}, "method": "One abrupt interface between two stoichiometric slabs in vacuum, at 0 K, with the film strained to the substrate. Indices are on the axes of each space group's standard setting. Each crystal was relaxed beforehand in r²SCAN+rVV10 in VASP. The learned potential PET-MAD ranked its faces and endings, and with D3 chose the arrangement, and but for magnetic metals and some other magnets set the film's thinning and inner displacements and each slab's far face, which DFT holds as they are. r²SCAN+rVV10 in our DFT code (PAW, 480 eV, dipole correction) relaxed up to 6 Å on each side of the interface, and the same atoms of each slab alone, for up to three pairs of endings. The values are those of the pair with the highest work of separation less the cost of its two cuts, which is the potential's less what the bare slabs gain in DFT.", "check_against_measurements": {"summary": "The works were compared with published values for 30 pairs. The 6 pairs of solid elements, whose values rest on estimated surface energies, were 0.27 J/m² off (root mean square), but the 24 of a metal on a carbide, nitride or boride, mostly measured as liquid drops and then raised by 28% (the median by which the solid metals' calculated surface energies exceed their liquids' measured surface tensions), were 1.3 J/m² too high on average, and their differences hardly beat predicting none (1.15 against 1.26 J/m²). The work functions of 41 faces, nearly all of elements, were 0.31 eV off, and 0.11 eV too low on average. Works between other compounds, and the distance, are unchecked. About a fifth of the library was added after this comparison: most of its magnets, ordered alloys and semimetals, every crystal of over 24 atoms, and those with Pr, Nd or a noble gas.", "properties": {"work of separation": {"bar": "missed, with an error in a change of 1.18 J/m², against a bar of 0.45 and 1.44 for predicting no change", "least_change_taken_as_resolved": "1.45 J/m²"}, "contact potential": {"bar": "missed, with an error in a change of 0.41 eV, against a bar of 0.30 and 0.82 for predicting no change", "least_change_taken_as_resolved": "0.45 eV"}}}, "known_limit": "Where our DFT code holds a lanthanide's 4f shell in the core, it uses pslibrary's PAW files with an added f projector. That projector was set by agreement with VASP, so a repeat in VASP isn't wholly independent.", "warnings": ["The 4f electrons of Ho are held in the core, as for a trivalent atom, by pslibrary's PAW files with an added f projector that was set by agreement with VASP.", "Nothing tests how far the two crystals would react in time, or whether this interface could be grown. Other faces, endings or oxygen contents can give very different values."], "caution": "Some of these results are doubtful; see the notes after them.", "substrate": {"formula": "Ag", "space_group": "Fm-3m", "lattice_lengths_A": [4.083, 4.083, 4.083], "face": "(100)", "cells_in_the_ending": 1, "outer_planes_before_relaxing": "Ag, Ag at 2.0 Å", "bare_work_function_eV": 4.31}, "film": {"formula": "HoAs", "space_group": "Fm-3m", "lattice_lengths_A": [5.763, 5.763, 5.763], "face": "(100)", "cells_in_the_ending": 1, "outer_planes_before_relaxing": "HoAs, HoAs at 2.9 Å", "on_the_relaxed_bare_face": "each element's outermost atom lies at a depth of 0.0 Å for As and 0.2 Å for Ho", "note": "The lattice lengths are the unstrained crystal's, and the bare levels the strained film's.", "bare_work_function_eV": 4.04}, "fit": "1 cell of HoAs(100) on 2 of Ag(100), with [01-1] along [001], in 16.7 Å² and 20 atoms; the film is strained by +0.2% and +0.2% in the plane and +0.2% along its normal", "values": {"work_of_separation_J_per_m2": 1.48, "shortest_distance_across_A": 3.01, "contact_potential_eV": -0.27}, "standard_errors": {}, "definitions": {"work_of_separation_J_per_m2": "The energy to part the interface into two relaxed slabs, with the film still strained.", "shortest_distance_across_A": "The shortest distance between an atom of the substrate and one of the film.", "contact_potential_eV": "The film's work function less the substrate's, on the bare faces that join."}, "search": ["the learned potential PET-MAD, with D3's dispersion, relaxed 32 placings, and has a work of separation of 1.49 J/m² for this one", "HoAs ends, before relaxing and in one cell of its face, in HoAs, HoAs at 2.9 Å", "the potential has no spin, and was given Y in place of Ho"], "other_endings": [], "bonding": "shortest distance across 3.01 Å (As–Ag, the film's atom first); contacts within 1.17 times their covalent radii and 0.7 Å of both atoms' shortest: As–Ag 24.0 per nm² at 3.01–3.02 Å, Ho–Ag 24.0 per nm² at 3.19–3.21 Å", "structure": {"cell_A": [[2.887, 2.887, 0.0], [-2.887, 2.887, 0.0], [0.0, 0.0, 34.56]], "symbols": "Ag Ag Ag Ag Ag Ag Ag Ag Ag Ag Ag Ag Ho As Ho As Ho As Ho As", "substrate_atoms": 12, "positions_from_the_learned_potential_A": [[1.44, 1.45, 6.64], [2.89, 2.89, 8.65], [1.44, 1.45, 10.69], [0.0, 5.77, 12.72], [-1.45, 4.33, 14.78], [0.0, 5.77, 16.79], [1.44, 4.33, 6.64], [-0.0, 2.89, 8.65], [-1.44, 1.45, 10.69], [0.0, 2.89, 12.72], [-1.44, 1.44, 14.74], [-0.0, 2.88, 16.8], [1.43, 4.32, 27.77], [1.43, 1.44, 27.92], [1.43, 1.44, 24.98], [1.43, 4.32, 24.95], [1.43, 4.33, 22.06], [1.43, 1.44, 22.08], [1.42, 1.44, 19.28], [1.42, 4.33, 19.01]], "relaxed_positions_A": [[1.44, 1.45, 6.64], [2.89, 2.89, 8.65], [1.44, 1.45, 10.69], [0.0, 5.77, 12.74], [-1.44, 4.33, 14.79], [-0.0, 5.77, 16.82], [1.44, 4.33, 6.64], [-0.0, 2.89, 8.65], [-1.44, 1.45, 10.69], [0.0, 2.89, 12.74], [-1.44, 1.44, 14.74], [-0.0, 2.88, 16.82], [1.43, 4.33, 27.73], [1.43, 1.44, 27.87], [1.43, 1.44, 24.93], [1.43, 4.33, 24.9], [1.43, 4.33, 22.06], [1.43, 1.44, 22.06], [1.43, 1.44, 19.28], [1.43, 4.33, 19.03]], "largest_force_eV_per_A": 0.011}, "notes_on_the_results": {"warnings": ["HoAs has few states at its Fermi level, which its faces, strain or doping can therefore move, and it's calculated without spin–orbit coupling."]}, "run_times": ["structure search with the learned potential PET-MAD and D3 (20 atoms): 64 s on 16 vCPUs (AMD EPYC).", "r²SCAN+rVV10 relaxation of a slab in our DFT code, 3 runs (8 to 20 atoms): 14 to 52 s each on 16 vCPUs (AMD EPYC, Intel Xeon).", "r²SCAN+rVV10 single point of a slab in our DFT code, 3 runs (8 to 20 atoms): 24 to 223 s each on 16 vCPUs (Intel Xeon)."]}